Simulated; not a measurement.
{"formula": "MgCrVO4", "space_group": "Imma", "property": "a calculation that gave no result", "of": {"calculation": "magnetocrystalline anisotropy", "settings": {"functional": "r2SCAN", "self-consistent": false}}, "method": {"name": "magnetocrystalline anisotropy, for the crystal as relaxed in r²SCAN+U (U = 1 eV on Cr and 1 eV on V)", "program": "dft"}, "notes": ["The remaining notes are on the crystal's structure and ground state.", "In our tests on oxides, the gap in r²SCAN with a U missed measured ones by 0.5 eV on average, and was about as often too wide as too narrow.", "r²SCAN+U can choose the wrong magnetic order, or give one to a crystal that really has none."], "structure": {"cell": {"a": 5.907, "b": 5.941, "c": 8.407}, "sites": [["Mg", "4e", 0, 0.25, 0.6263], ["Cr", "4a", 0, 0, 0], ["V", "4c", 0.25, 0.25, 0.25], ["O", "8h", 0, 0.0201, 0.2384], ["O", "8i", 0.2268, 0.25, 0.0075]], "relaxed_in": "r²SCAN+U (U = 1 eV on Cr and 1 eV on V)", "starting_structure": "a calculated one from the Materials Project"}, "ground_state": {"method": "r²SCAN+U", "program": "dft", "energy_above_hull_meV_per_atom": 5, "magnetic_order": "ferrimagnetic"}, "notes_on_the_results": {"notes": ["The anisotropy is not settled, since the spins' response to spin–orbit coupling comes out unstable. An unstable response may be the method's fault, or the calculated collinear order may be no minimum."]}, "run_times": {"this_calculation": ["r²SCAN single point with force-theorem magnetic anisotropy, stopped by an error, 3 runs (14 atoms, 4×4×4 k-mesh, spin-polarised): 23 to 50 s each on 16 vCPUs (AMD EPYC), summing to 1.9 min."]}}